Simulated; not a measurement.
{"what": "The passage of one O₂ molecule from the gas through monolayer 1H-MoS₂ with one S vacancy in the upper face.", "series": ["Gases through monolayer 1H-MoS₂ with one S vacancy in the upper face (the gas changes)", "O₂ through openings in monolayer 1H-MoS₂ (the opening changes)", "O₂ through sheets with one chalcogen vacancy in the upper face (the sheet changes)"], "method": "Plane-wave PAW DFT in VASP 6.6.1, with Gaussian smearing of 0.01 eV, and a correction of the energy for the cell's dipole. Structures, and every value that names no other method, are from r²SCAN+rVV10 on Γ alone, at its own lattice constant. Structures, paths and vibrations are on quicker settings (450 eV, coarser grids and softer datasets), and the values under energies are single points at 500 eV. At each minimum and top the next lower total moment was tried too. So was the next higher, if the free guest and the empty sheet have that much, if moments were opposed, or if the gap for turning a spin was under 1.2 eV. Where a low-lying state had two or more unpaired electrons on separate atoms, one start with those opposed was tried as well. The values of HSE06+D3(BJ), rev-vdW-DF2, RPBE+D3(0) are single points at those structures, from r²SCAN+rVV10's lowest spin state and any of another total within 0.4 eV, and not their own minima or saddles. D3 is added by the library dftd3, with no three-body term. Each value under energies includes the change that r²SCAN+rVV10 gave on a shifted 2×2 k-mesh. The periodic cell is neutral, with one guest, and the sheet free-standing, with no substrate or field. Spin is collinear, with no spin–orbit coupling. Energies are static, with no zero-point or thermal terms, except where they say so.", "search": "The learned potential PET-MAD-S 1.6 proposed the structures. It relaxed the gas from 36 random places and turns within the sheet, each at a fixed height and within 2.0 Å of the defect's middle, and from ten above it. From 4 of the lowest of those in which the gas and the sheet stayed whole, it pulled the gas out to both sides, which gave no whole way through. For its well, r²SCAN+rVV10 also relaxed the gas from just over that middle, in two turns. Minima were relaxed in r²SCAN+rVV10 with every atom free and the cell fixed. No way was tried on which the gas comes out in pieces or changes atoms with the sheet, and reactions weren't searched for, so a lower route or minimum may exist.", "lab_check": "This kind missed four of its five marks against measurements, in r²SCAN+rVV10, one of them only for want of two rates. The barriers out of bilayer silica's cage for Ar, Kr and Xe are 1% under, 11% over and 22% over those that we infer from release temperatures on Ru (Zhong et al., Adv. Funct. Mater. 29, 1806583), so their rise from Ar to Xe is 57% too steep. Ten wells on graphene are 19% deeper in all than values scaled from graphite's, and neon's twice as deep. Three wells' heights are within 4%. Of twelve measured limits on rates through perfect sheets, ten are met, and for two we have no rate. We found no measured barrier for a known vacancy, boundary or hole, so those are unchecked.", "known_errors": "The search can miss a lower path or minimum. Eight random cases were searched again, harder and from another seed: seven gave the same within 2 meV, and one a top 16% higher. In cells 1.8 times as large, three cases on graphene and h-BN had tops and wells within 7%. The other functionals are at the main one's lattice constant, so part of their spread is strain. In graphene and h-BN, RPBE gains about 0.8 eV for each Å by which the sheet's bonds lengthen in all, which can be most of a low barrier, and rev-vdW-DF2 a third of that. On the chalcogenides that turns the relaxations' noise into up to 0.01 eV, or all of helium's well. ", "definitions": "Energies count from the free, relaxed gas and the empty sheet, unless they say otherwise. The path runs from above the sheet to below it. A height is that of the gas's centre of mass over the sheet's middle plane, as that lies about the opening. A well is a minimum in which the gas is whole, and none of its atoms lies within 1.2 times their covalent radii's sum of one of the sheet's. A minimum that fails that test counts as bonded, but for a noble gas's. The energy that is simply called the well's is that of the lowest before the path's first hump, or where the faces are alike, of any deeper one after its last, whose mirror image would come first. One within the opening is any between the first and last humps, and can lie outside the sheet. The contacts are the shortest, and the tightest for the atoms' covalent radii, and needn't be whole shells. An element's widening is the mean move, away from the gas and within the sheet's plane, of its atom that is nearest to the gas and any up to 0.3 Å further. A tilt is the angle of the molecule's axis from the upward normal.", "empty_sheet": {"cell": "Mo27S53", "lattice_constant_A": 3.176, "faces_are_alike": false, "widest_straight_channel_radius_to_the_nuclei_A": 1.77, "cell_moment_muB": 0, "gap_between_the_cells_levels_at_Γ_eV": {"r²SCAN+rVV10": 1.26, "HSE06+D3(BJ)": 1.72}, "about": "It was relaxed from the lowest form that an earlier search, in our DFT code, had found from starts near the plain cut. One whose atoms have hopped to other sites could be lower.", "largest_move_as_the_opening_relaxed_A": 0.1}, "free_gas": {"bonds_A": ["O–O 1.223"], "moment_muB": {"r²SCAN+rVV10": 2.0, "HSE06+D3(BJ)": 2.0, "rev-vdW-DF2": 2.0, "RPBE+D3(0)": 2.0}}, "outcome": "There is no barrier to give, as the learned potential found no way on which the gas came through whole and left the sheet's atoms in their places. DFT didn't test that. The search met a minimum in which the gas has broken, 3.58 eV under the free gas in r²SCAN+rVV10, which includes any change in the sheet's own form. The barrier to that wasn't calculated.", "energies": {"well_over_the_free_gas_eV": {"r²SCAN+rVV10": -0.168, "HSE06+D3(BJ)": -0.157, "rev-vdW-DF2": -0.152, "RPBE+D3(0)": -0.137}, "bonded_minimum_over_the_free_gas_eV": {"r²SCAN+rVV10": -3.58, "HSE06+D3(BJ)": -3.34, "rev-vdW-DF2": -3.6, "RPBE+D3(0)": -2.9}}, "agreement": {"well_over_the_free_gas": "The 4 functionals span 0.031 eV (18% of r²SCAN+rVV10's value), and agree on the sign."}, "well": {"height_A": 3.9, "from_the_axis_A": 0.35, "tilt_degrees": 60, "own_bonds_A": ["O–O 1.226"], "closest_contacts_A": ["O to Mo 3.93", "O to S 3.49", "O to S 3.52", "O to S 3.53", "O to S 3.54", "O to Mo 4.05"], "bader_charge_e": -0.04, "largest_move_of_a_sheet_atom_A": 0.0, "cell_moment_muB": {"r²SCAN+rVV10": 2.0, "HSE06+D3(BJ)": 2.0, "rev-vdW-DF2": 2.0, "RPBE+D3(0)": 2.0}, "gap_between_the_cells_levels_at_Γ_eV": {"r²SCAN+rVV10": 1.23, "HSE06+D3(BJ)": 1.7}}, "bonded_minimum": {"own_bonds_A": ["O–O broken"], "closest_contacts_A": ["O to S 1.56", "O to Mo 2.06", "O to Mo 2.07", "O to Mo 2.07", "O to Mo 2.15"], "bader_charge_e": -2.21, "largest_move_of_a_sheet_atom_A": 0.63, "sheet_bonds_opened": ["Mo–S from 2.41 to 3.04 Å"], "cell_moment_muB": 0, "gap_between_the_cells_levels_at_Γ_eV": {"r²SCAN+rVV10": 1.66, "HSE06+D3(BJ)": 2.1}}, "structures": {"about": "Cartesian positions in Å, from r²SCAN+rVV10, of the guest and then of 24 of the sheet's atoms about its way.", "cell": [[14.29, 8.25, 0.0], [-14.29, 8.25, 0.0], [0.0, 0.0, 17.0]], "empty": ["Mo 3.14 -1.81 -0.03", "S 4.72 -2.73 1.55", "Mo 1.53 0.89 -0.08", "S 3.08 0.00 1.52", "S 3.17 0.02 -1.60", "Mo 4.74 0.92 0.00", "Mo -1.53 0.89 -0.08", "S 0.00 0.00 -1.66", "S -1.54 2.67 1.52", "S -1.60 2.73 -1.60", "Mo 0.00 3.63 -0.03", "S 1.54 2.67 1.52", "S 1.60 2.73 -1.60", "Mo 3.17 3.65 0.00", "Mo -1.58 -4.57 0.00", "Mo -3.14 -1.81 -0.03", "S -1.54 -2.67 1.52", "S -1.56 -2.75 -1.60", "Mo 1.58 -4.57 0.00", "Mo 0.00 -1.77 -0.08", "S 1.54 -2.67 1.52", "S 1.56 -2.75 -1.60", "S -3.08 0.00 1.52", "S -3.17 0.02 -1.60"], "well": ["O 0.78 -0.41 4.12", "O -0.16 0.08 3.51", "Mo 3.14 -1.81 -0.03", "S 4.72 -2.73 1.55", "Mo 1.54 0.89 -0.08", "S 3.08 0.00 1.52", "S 3.17 0.02 -1.60", "Mo 4.74 0.92 0.01", "Mo -1.53 0.89 -0.08", "S 0.00 0.00 -1.66", "S -1.54 2.67 1.52", "S -1.60 2.73 -1.60", "Mo 0.00 3.63 -0.03", "S 1.54 2.67 1.53", "S 1.60 2.73 -1.60", "Mo 3.17 3.65 0.01", "Mo -1.58 -4.57 0.00", "Mo -3.14 -1.81 -0.03", "S -1.54 -2.67 1.52", "S -1.56 -2.75 -1.60", "Mo 1.58 -4.57 0.00", "Mo 0.00 -1.77 -0.08", "S 1.54 -2.67 1.52", "S 1.56 -2.75 -1.60", "S -3.08 0.00 1.52", "S -3.17 0.02 -1.60"], "bonded_minimum": ["O -2.43 -2.29 -2.11", "O -0.02 -0.02 0.95", "Mo 3.19 -1.83 0.01", "S 4.74 -2.72 1.61", "Mo 1.51 0.88 -0.09", "S 3.08 0.02 1.54", "S 3.19 0.01 -1.57", "Mo 4.74 0.92 0.03", "Mo -1.54 0.87 -0.14", "S 0.01 0.01 -1.79", "S -1.56 2.64 1.51", "S -1.61 2.77 -1.60", "Mo -0.01 3.64 -0.02", "S 1.53 2.66 1.54", "S 1.60 2.76 -1.58", "Mo 3.16 3.64 0.03", "Mo -1.52 -4.64 -0.08", "Mo -3.26 -1.77 -0.20", "S -1.59 -2.67 1.29", "S -1.08 -3.04 -1.89", "Mo 1.60 -4.58 0.01", "Mo 0.08 -1.77 -0.16", "S 1.54 -2.70 1.53", "S 1.70 -2.77 -1.61", "S -3.12 -0.03 1.46", "S -3.27 0.14 -1.63"]}, "run_times": ["r²SCAN+rVV10 relaxations of the perfect sheet's unit in VASP, at eight lattice constants (3 atoms): 1,317 s on 8 vCPUs (AMD EPYC).", "r²SCAN+rVV10 relaxation in VASP, with any trials of other spin states, 6 runs (80 to 82 atoms): 375 to 16,128 s each on 32 vCPUs (AMD EPYC, Intel Xeon).", "r²SCAN+rVV10 relaxation in VASP, with any trials of other spin states (2 atoms): 500 s on 8 vCPUs (AMD EPYC).", "a search for resting places and paths, by the learned potential PET-MAD-S 1.6 (82 atoms): 543 s on 8 vCPUs (AMD EPYC).", "single points in VASP, with any trials of other spin states, by r²SCAN+rVV10, rev-vdW-DF2, RPBE+D3(0), 3 runs (80 to 82 atoms): 3,658 to 11,528 s each on 16 vCPUs (AMD EPYC, Intel Xeon).", "single points in VASP, with any trials of other spin states, by r²SCAN+rVV10, HSE06+D3(BJ), 3 runs (80 to 82 atoms): 2,617 to 5,517 s each on 32 vCPUs (AMD EPYC, Intel Xeon).", "the guest's vibrations by finite differences, in r²SCAN+rVV10, in VASP (2 atoms): 1,235 s on 8 vCPUs (AMD EPYC).", "single points in VASP, with any trials of other spin states, by r²SCAN+rVV10, rev-vdW-DF2, RPBE+D3(0) (2 atoms): 970 s on 8 vCPUs (Intel Xeon).", "single points in VASP, with any trials of other spin states, by r²SCAN+rVV10, HSE06+D3(BJ) (2 atoms): 461 s on 8 vCPUs (AMD EPYC).", "single points in VASP, with any trials of other spin states, by r²SCAN+rVV10 (2 atoms): 155 s on 8 vCPUs (AMD EPYC)."]}